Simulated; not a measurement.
{"formula": "Gd2MoO3(SeO3)3", "space_group": "P-1", "property": "lattice thermal conductivity", "of": {"temperature_K": 300}, "method": {"name": "the phonons' Boltzmann equation with three-phonon, four-phonon and isotope scattering but none by spins, and wave-like tunnelling between branches, on forces from r²SCAN", "program": "The DFT code, phono3py 4.13 and FourPhonon 1.3, with our own scripts for the force constants", "known_error": "In our test of r²SCAN near 300 K on 44 crystals that are bonded in three dimensions, it lay typically 13% above single crystals' measured values and 50% above polycrystals', and one in ten was off by a factor of 2. None of those was a metal or a magnet, or held hydrogen."}, "notes": ["The conductivity is a mean over directions, for the perfect lattice as it is at 0 K, whether or not that survives to this temperature.", "The force constants were fitted to the forces in 142 randomly displaced supercells, with Born charges found by perturbation theory with PBEsol+U, on the crystal as relaxed in that, with a U of 4.38 eV on Mo.", "The forces are those of the antiferromagnetic state that was calculated, at 0 K. Heat that the spins carry is left out, and so is their scattering of phonons. That scattering would lower the lattice's part, above all where the spins are disordered. In our test at 300 K, MnF₂, MnO and MnTe, and NiO and Fe₂O₃ with a U, came out at 0.7 to 1.4 times their measured conductivities, but Cr₂O₃ at 3.4 times.", "The strongest bonds set the cubic forces' share, which says little of a loosely held atom.", "The carriers' medians are weighted by the heat that each mode carries, and that of the free path needn't be the product of the other two. These medians follow whichever modes still carry the heat, so more scattering can raise them.", "Branches are counted from the lowest at each wavevector.", "The phonons' mesh has 147 wavevectors, and a listed mode's share of the heat is that of all its equivalent wavevectors together. The modes nearest Γ also stand for the longer waves that the mesh misses, so their shares, and those of the lowest frequencies, depend on the mesh.", "Tunnelling between branches is in the conductivity, and is left out of the shares of the heat and of the medians.", "An element's sites are numbered in the order in which the structure lists them.", "The heat capacity and the diffusivity too are the vibrations' alone.", "Wavevectors q are in the reciprocal axes of the conventional cell.", "The remaining notes are on the crystal's structure and ground state.", "In a wide-gap oxide of Ti, V, Nb, Ta, Mo or W, the gap in r²SCAN is typically 0 to 15% below the measured edge of absorption, by our tests.", "r²SCAN can choose the wrong magnetic order, or give one to a crystal that really has none."], "caution": "The crystal's structure or ground state is in some doubt; see the notes after the results.", "values": {"conductivity_W_per_m_K": 3.4, "conductivity_by_axis_W_per_m_K": {"a": 3.9, "b": 3.8, "c": 2.3}, "principal_conductivities_W_per_m_K": [2.3, 3.4, 4.3], "isotopically_pure_conductivity_W_per_m_K": 3.4, "conductivity_in_100_nm_grains_W_per_m_K": 2.3, "conductivity_by_axis_within_one_100_nm_grain_W_per_m_K": {"a": 2.6, "b": 2.5, "c": 1.8}, "frequency_below_which_heat_is_carried_in_100_nm_grains_cm-1": {"50%": 53, "90%": 134}, "percent_of_heat_by_the_lowest_three_branches_in_100_nm_grains": 66, "lattice_thermal_diffusivity_mm2_per_s": 1.4, "isochoric_heat_capacity_MJ_per_m3_K": 2.33, "heat_carriers": {"median_free_path_nm": 42, "median_speed_km_per_s": 2.6, "median_lifetime_ps": 16, "percent_of_heat_capacity_that_carries_half_the_heat": 0.58}, "frequency_below_which_heat_is_carried_cm-1": {"50%": 42, "90%": 102}, "percent_of_heat_by_frequency_cm-1": {"0 to 20": 10, "20 to 40": 36, "40 to 60": 25, "60 to 80": 14, "80 to 100": 5, "100 to 120": 3, "120 to 140": 1, "140 to 160": 1, "160 to 180": 1, "over 180": 4}, "percent_of_heat_by_branch": {"1": 32, "2": 29, "3": 16, "4": 4, "5": 4, "6": 2, "7 to 108": 14}, "modes_that_carry_the_most_heat": [{"branch": 3, "at": "q = (0, 1/7, 0)", "equivalent_wavevectors": 2, "frequency_cm-1": 36, "speed_km_per_s": 5.2, "lifetime_ps": 30, "percent_of_heat": 4.1}, {"branch": 3, "at": "q = (1/7, 0, 0)", "equivalent_wavevectors": 2, "frequency_cm-1": 38, "speed_km_per_s": 5.0, "lifetime_ps": 23, "percent_of_heat": 3.5}, {"branch": 1, "at": "q = (1/7, 0, 0)", "equivalent_wavevectors": 2, "frequency_cm-1": 20, "speed_km_per_s": 2.9, "lifetime_ps": 67, "percent_of_heat": 3.4}, {"branch": 2, "at": "q = (0, 1/7, 0)", "equivalent_wavevectors": 2, "frequency_cm-1": 19, "speed_km_per_s": 2.9, "lifetime_ps": 75, "percent_of_heat": 3.2}, {"branch": 2, "at": "q = (1/7, 0, 0)", "equivalent_wavevectors": 2, "frequency_cm-1": 20, "speed_km_per_s": 2.7, "lifetime_ps": 60, "percent_of_heat": 2.8}, {"branch": 1, "at": "q = (0, 1/7, 0)", "equivalent_wavevectors": 2, "frequency_cm-1": 13, "speed_km_per_s": 2.2, "lifetime_ps": 110, "percent_of_heat": 2.7}, {"branch": 1, "at": "q = (1/7, 1/7, 0)", "equivalent_wavevectors": 2, "frequency_cm-1": 25, "speed_km_per_s": 2.9, "lifetime_ps": 44, "percent_of_heat": 2.1}, {"branch": 2, "at": "q = (0, 1/7, 1/3)", "equivalent_wavevectors": 2, "frequency_cm-1": 37, "speed_km_per_s": 3.8, "lifetime_ps": 18, "percent_of_heat": 1.8}], "heat_capacity_weighted_anharmonic_linewidth_percent_of_frequency": 1.6, "cubic_forces_at_classical_thermal_displacements_percent_of_harmonic": 14, "four_phonon_percent_of_heat_carrying_phonons_scattering": 4, "tunnelling_percent_of_conductivity": 9}, "structure": {"cell": {"a": 6.574, "b": 7.137, "c": 10.891, "alpha": 85.13, "beta": 73.03, "gamma": 86.4}, "sites": [["Gd", "2i", 0.2043, 0.1802, 0.1668], ["Gd", "2i", 0.2684, 0.3601, 0.4897], ["Mo", "2i", 0.2787, 0.1093, 0.7927], ["Se", "2i", 0.2016, 0.6602, 0.2168], ["Se", "2i", 0.2116, 0.8601, 0.5078], ["Se", "2i", 0.3398, 0.6411, 0.8592], ["O", "2i", 0.0393, 0.1901, 0.3933], ["O", "2i", 0.0573, 0.8694, 0.1972], ["O", "2i", 0.0835, 0.601, 0.3803], ["O", "2i", 0.1005, 0.4997, 0.15], ["O", "2i", 0.1788, 0.8315, 0.8208], ["O", "2i", 0.2139, 0.1682, 0.9517], ["O", "2i", 0.2808, 0.0364, 0.5842], ["O", "2i", 0.307, 0.3254, 0.7008], ["O", "2i", 0.3557, 0.6638, 0.5416], ["O", "2i", 0.4306, 0.3457, 0.2677], ["O", "2i", 0.4444, 0.7326, 0.9629], ["O", "2i", 0.455, 0.9735, 0.2345]], "relaxed_in": "r²SCAN", "starting_structure": "a measured one from the Crystallography Open Database"}, "ground_state": {"method": "r²SCAN", "program": "dft", "energy_above_hull_meV_per_atom": 0, "magnetic_order": "antiferromagnetic", "kind_of_order_is_decided_in_this_method": false}, "notes_on_the_results": {"notes": ["The direction of the lowest principal value lies 9° from c.", "The conductivity would be 4% higher without four-phonon scattering, and unchanged in the relaxation-time approximation.", "Our own correction for the longest sound waves, which phono3py's mesh samples poorly, gives 15% of the conductivity.", "The grains' walls are taken to scatter every phonon. The conductivity in grains includes 0.30 W/(m K) of tunnelling, which was calculated again with the walls' scattering added to the modes' widths. The values by axis within one grain include tunnelling.", "Tunnelling isn't calculated again for the mean values without four-phonon scattering and with one isotope of each element, but is held at 0.29 W/(m K).", "By the fitted force constants, the lowest optical mode at Γ is 53 cm⁻¹, moving the atoms mostly along b, with 33% of its kinetic energy on Gd (32% on Gd1), 27% on Se (15% on Se3 and 11% on Se1), 23% on O and 16% on Mo; and the lowest mode of the waves that double the cell, at q = (0, 0, 1/2), is 18 cm⁻¹, with 39% of its kinetic energy on Gd (22% on Gd2 and 17% on Gd1), 29% on Se (11% on Se2), 22% on O and 10% on Mo. Under 40 cm⁻¹ the fit can be off by tens of cm⁻¹, and can hide a weak instability. A mode can be low because its atoms are heavy, so these shares needn't show which atom is held most loosely.", "A separate calculation of its harmonic spectrum, by frozen waves, found no imaginary mode at its own wavevectors.", "The remaining notes are on the crystal's structure and ground state.", "The magnetic order is undecided, since the lowest states are too close to rank with confidence."]}, "run_times": {"this_property": ["Drawing of randomly displaced supercells: 6 s on 4 vCPUs (AMD EPYC).", "r²SCAN single point, 146 runs (spin-polarised): from 23 s (108 atoms, 2 k-points) to 4.7 min (180 atoms, 6 k-points) on 16 vCPUs, summing to 3.9 h.", "PBEsol+U single point, 2 runs (36 atoms, spin-polarised): 37 s (24 k-points) and 1.9 min (90 k-points) on 16 vCPUs (Intel Xeon).", "PBEsol+U relaxation (36 atoms, 24 k-points, spin-polarised, 7 steps): 70 s on 16 vCPUs (Intel Xeon).", "PBEsol+U single point with band energies, 2 runs (36 atoms, 90 k-points, spin-polarised): 2.4 min (bands at 38 k-points) and 3.9 min (bands at 108 k-points) on 16 vCPUs (Intel Xeon).", "PBEsol+U DFPT permittivity and Born charges with their ground state (36 atoms, 36 k-points, further k-points of its own for the field's response, spin-polarised): 5.2 min on 16 vCPUs (Intel Xeon).", "phono3py and FourPhonon, phonon Boltzmann transport with three-phonon scattering and randomly sampled four-phonon processes, after a fit of force constants to given forces (36 atoms, 147 three-phonon q-points): 39 min on 32 vCPUs (AMD EPYC).", "Together these used 88 vCPU-hours."]}}